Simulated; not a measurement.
{"formula": "BaAu2Zn5", "space_group": "Immm", "property": "orbital make-up of the electronic states", "method": {"name": "r²SCAN, with Löwdin's projections of the states", "program": "our DFT code", "known_error": "In our tests on 61 crystals, our DFT code and VASP agreed within 0.05 eV on a centre and 1 point on a share nine times in ten, but another choice of orbitals often changes a share by 10 to 60% of itself, and typically moves a centre by 0.1 eV, or by 0.3 for an early metal's d and 0.7 for a metal's p."}, "notes": ["Our DFT code projects the states on free atoms' orbitals, made orthogonal by Löwdin's method, and our own script averages over energy, so counts and shares are approximate.", "A shell's centre is the mean energy of the middle 80% of its filled states, over all its element's atoms, and its marks are the means around their 10% and 90% points. Its count includes its share of the bonds, so a formally empty shell has one too.", "In our tests against measurement (in arXiv:1505.05245 and arXiv:2007.11150), r²SCAN put the d states of Zn and Cd 1.6 to 3.2 eV too high.", "Energies are from the Fermi level, and states are counted down to −12 eV, or −17 for Ba 5p and Zn 3d. A shell may have gaps between its marks, so its centre is a mean and needn't be a level. Weight in a distant band can pull a mark far out, and the centre too.", "Densities of states are of both spins, and are converged to about 5%, except beside narrow peaks and in dips. Those at the Fermi level are averaged over about 0.1 eV, so beside a steep edge they take in its tail.", "The empty d shell of Ba is projected on for the shares, and not for the counts.", "The d shell of Ba is wide enough to take in part of the neighbours' states, so its weight at the Fermi level can be too high.", "These states are calculated without spin–orbit coupling, which would split Au 5d and Ba 5p."], "caution": "Some of these results are doubtful; see the notes after them.", "structure": {"cell": {"a": 4.299, "b": 7.252, "c": 10.29}, "sites": [["Ba", "2a", 0, 0, 0], ["Au", "4j", 0.5, 0, 0.2551], ["Zn", "2d", 0.5, 0, 0.5], ["Zn", "8l", 0, 0.1794, 0.3599]], "relaxed_in": "r²SCAN", "starting_structure": "a calculated one from the Alexandria database"}, "values": {"filled_shells": {"Ba 5p": {"electrons_per_atom": 6.0, "centre_eV": -13.43, "lower_mark_eV": -13.5, "upper_mark_eV": -13.0}, "Au 5d": {"electrons_per_atom": 9.8, "centre_eV": -4.95, "lower_mark_eV": -6.5, "upper_mark_eV": -4.0}, "Zn 3d": {"electrons_per_atom": 10.0, "centre_eV": -7.43, "lower_mark_eV": -7.9, "upper_mark_eV": -6.8}}, "states_at_the_fermi_level_per_eV_per_atom": 0.42, "mean_states_per_eV_per_atom_in_ranges_from_the_fermi_level": {"−1.5 to 0 eV": 0.35, "−0.3 to 0 eV": 0.43, "0 to 0.3 eV": 0.42, "0 to 1.5 eV": 0.34}, "shares_at_the_fermi_level_percent": {"Ba 5d": 26, "Au 5d": 4, "Zn 3d": 1, "the rest": 70}, "states_at_the_fermi_level_per_eV_per_atom_of_its_element": {"Ba 5d": 0.86, "Au 5d": 0.058, "Zn 3d": 0.005}}, "ground_state": {"method": "r²SCAN", "program": "our DFT code", "energy_above_hull_meV_per_atom": 84, "magnetic_order": "none"}, "notes_on_the_results": {"notes": ["Within 1.5 eV of the Fermi level the density of states, per eV and atom and averaged over about 0.1 eV, is highest (0.47) at −0.35 eV. Within 1.5 eV of the Fermi level it is lowest (0.25) at +1.15 eV.", "The rest of the states lies in shells that aren't named, such as most elements' outer s, or in no orbital, as between the atoms. At the Fermi level it is so large that the named shells are a poor description. Most metals' empty p shells aren't projected on, so their neighbours' counts and shares take in part of that weight."]}, "run_times": {"this_property": ["Our DFT code, r²SCAN single point with density of states, 2 runs (8 atoms, 10×10×10 k-mesh, 18×18×18 k-mesh for the density of states): 48 to 49 s each on 16 vCPUs (AMD EPYC).", "Of these, the runs added for the analysis of the shells (methods run: r²SCAN) used 13 vCPU-minutes.", "Of these, the runs added for the analysis of the Fermi level (methods run: r²SCAN) used 13 vCPU-minutes.", "A calculation may also rest on runs that weren't added for it."]}}